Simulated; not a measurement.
{"formula": "SrNiScSe3", "space_group": "Cmcm", "property": "magnetic ground state among collinear orders", "method": {"name": "r²SCAN", "program": "dft", "known_error": "On metals of V to Ni other than oxides and halides in our tests, it told rightly whether a magnet has a net moment or is an antiferromagnet in 82 of 96, made strong magnets' net moments 14% too large on average, and gave moments to 13 of 22 that have no magnetic order. Its competing phases and elements may have used any of our builds. Put on one zero, their energies agreed within 0.13 meV per atom in nine of ten, but about one magnetic run in fifty ended in another state."}, "notes": ["The moments are spins alone, and a site's is that within a sphere whose radius is about 0.4 of its atom's shortest bond.", "A label such as Se1 counts that element's sites, in the structure's order.", "Plain r²SCAN's moments in the antiferromagnetic metals that we tested were about right where the measured ones are large, but 1 to 2 μB too high where those are about 2 μB or less. Plain r²SCAN also gives moments, small or large, to many metals that have no magnetic order.", "Without a U, r²SCAN can turn an insulating sulfide or selenide with moments into a metal, as r²SCAN did GaV₄S₈ in our tests, though most such metals had no gap in HSE06 either."], "caution": "Some of these results are doubtful; see the notes after them.", "values": {"magnetic_order": "antiferromagnetic", "kind_of_order_is_decided_in_this_method": true, "net_moment_μB_per_formula_unit": 0.0, "site_moments_μB": {"Ni": [0.83, -0.83], "Sc": [0.07, -0.07, 0.0], "Se1": [0.04, -0.04], "Se2": [0.03, -0.03]}, "list_of_orders": [{"order": "the ground state's order (spins opposed in none of the Ni–Ni pairs at 3.97 Å, half at 5.07 Å and none at 7.04 Å)", "energy_meV_per_magnetic_atom": -3.9}, {"order": "spins opposed in none of the Ni–Ni pairs at 3.97 Å, half at 5.07 Å and all at 7.04 Å", "energy_meV_per_magnetic_atom": -3.0}, {"order": "parallel spins", "energy_meV_per_magnetic_atom": 0}, {"order": "spins opposed in none of the Ni–Ni pairs at 3.97 Å, none at 5.07 Å and all at 7.04 Å", "energy_meV_per_magnetic_atom": 1.6}, {"order": "spins opposed in all of the Ni–Ni pairs at 3.97 Å, all at 5.07 Å and half at 7.04 Å", "energy_meV_per_magnetic_atom": 49}]}, "structure": {"cell": {"a": 3.968, "b": 13.464, "c": 10.091}, "sites": [["Sr", "4c", 0, 0.2484, 0.25], ["Ni", "4c", 0, 0.5249, 0.25], ["Sc", "4a", 0, 0, 0], ["Se", "4c", 0, 0.9246, 0.25], ["Se", "8f", 0, 0.3672, 0.5612]], "relaxed_in": "r²SCAN", "starting_structure": "a calculated one from the Alexandria database"}, "ground_state": {"method": "r²SCAN", "program": "dft", "energy_above_hull_meV_per_atom": 65}, "notes_on_the_results": {"notes": ["By their coarse meshes of k-points, the list's energies can be several meV off.", "Spins are parallel out to 3.97 Å, and opposed in half of the Ni–Ni pairs at 5.09 Å and in half at 6.45 Å. The spins form (001) layers 5.0 Å apart, two up and two down.", "This is the lowest state found from ten collinear starts. The list's distances and energies, per Ni, are from rougher runs with fewer k-points, on the structure to which parallel spins first relaxed. With the two compared states relaxed and with the full k-points, this state lies 4.3 meV per Ni below parallel spins. The list leaves out further states, from +42 up.", "Parallel spins gain 16.5 meV per Ni by a distortion that changes the crystal's symmetry, to which an opposed order led, and the comparison allows for that.", "In its magnetic order, a distortion strains the crystal by up to 1.3% and shifts atoms by up to 0.09 Å, which is averaged out in the structure that is given. Before that averaging, Ni has 4 Se (1 at 2.37, 2 at 2.40 and 1 at 2.42 Å)."]}}